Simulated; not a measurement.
{"formula": "RbZn2MnCl8", "space_group": "P-1", "property": "band gap", "method": {"name": "HSE06, without phonons or spin–orbit coupling", "program": "dft", "known_error": "In our tests on 44 magnetic insulators of 3d metals, HSE06 missed the measured gap, mostly an edge of absorption, by 0.7 eV on average, and was usually too wide."}, "notes": ["The least direct gap is taken within one spin.", "HSE06's band edges were sought on its k-mesh, at points where the ground state's bands lie at or near their edges, and where its own levels pointed to a narrower gap. So a place that symmetry doesn't fix is usually taken from those bands, and is only rough.", "HSE06 can hold up moments and open a false gap in a compound that is really a metal, as many with one d electron or a mixed valence are.", "Coordinates of k are in the reciprocal axes of the conventional cell.", "The remaining notes are on the crystal's structure and ground state.", "r²SCAN+U+rVV10 can choose the wrong magnetic order, or give one to a crystal that really has none.", "With a U, an order of the d orbitals can distort a crystal far more than it really does."], "caution": "The crystal's structure or ground state is in some doubt; see the notes after the results.", "structure": {"cell": {"a": 6.076, "b": 6.11, "c": 9.459, "alpha": 72.59, "beta": 74.98, "gamma": 61.65}, "sites": [["Rb", "1a", 0, 0, 0], ["Zn", "2i", 0.2375, 0.2305, 0.2644], ["Mn", "1h", 0.5, 0.5, 0.5], ["Cl", "2i", 0.135, 0.789, 0.6647], ["Cl", "2i", 0.223, 0.5624, 0.3452], ["Cl", "2i", 0.3324, 0.3197, 0.0204], ["Cl", "2i", 0.4321, 0.1514, 0.6512]], "relaxed_in": "r²SCAN+U+rVV10 (U = 1.7 eV on Mn)", "starting_structure": "a calculated one from the Alexandria database"}, "values": {"band_gap_eV": 1.18, "gap_type": "indirect", "valence_top_at": "near k = (0.33, 0.64, 0.02)", "conduction_bottom_at": "zone-boundary point k = (0.5, 0, 0.5)", "least_direct_gap_eV": 1.28, "least_direct_gap_at": "near k = (0.5, 0.19, −0.1)", "sizes_of_the_largest_moments_within_atomic_spheres_μB": {"Mn": 3.79}}, "ground_state": {"method": "r²SCAN+U+rVV10", "program": "dft", "energy_above_hull_meV_per_atom": 56, "band_gap_eV": 0.29, "magnetic_order": "ferromagnetic", "kind_of_order_is_decided_in_this_method": false}, "notes_on_the_results": {"notes": ["Both edges belong to the majority spin.", "The remaining notes are on the crystal's structure and ground state.", "The crystal's relaxation moved far from the starting structure.", "The crystal's relaxation began in space group R-3 with 12 atoms in the primitive cell, and didn't keep that symmetry.", "The magnetic order is undecided, since the lowest states are too close to rank with confidence."]}, "run_times": {"this_property": ["HSE06 single point with band energies, 2 runs (12 atoms, 32 k-points, spin-polarised): 25 s (bands at 3 k-points) and 28 s (bands at 14 k-points) on 16 vCPUs (AMD EPYC)."]}}